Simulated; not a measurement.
{"formula": "Sc2Te3", "space_group": "Fddd", "property": "point defect", "of": {"defect": "Zn on Sc's site", "site": ["Sc", "16g", 0.125, 0.125, 0.0428]}, "method": {"name": "HSE06 supercell at one k-point, with the atoms relaxed from where r²SCAN+rVV10 left them after a search in PBEsol, and corrected for its size, with r²SCAN+rVV10's changes of energy in a larger supercell of 120 atoms", "program": "VASP 6.6.1, with our DFT code for the band gap and the permittivities, and pydefect 0.10.1 for the correction", "known_error": "Only two deep acceptors' levels were checked, which were 0.06 and 0.13 eV deeper than measured; those tests had no larger supercell and no relaxation in the hybrid."}, "notes": ["Only the nearest neighbours are listed, so longer bonds may be left out. An element's sites are numbered in the order in which the structure lists them.", "A shallow level's depth isn't the hybrid's own, since the model takes its mass and permittivity from the study in r²SCAN.", "The remaining notes are on the crystal's structure and ground state.", "With spin–orbit coupling a gap in r²SCAN+rVV10 is usually too narrow, so it needn't be nearer the real one than the gap without."], "caution": "Some of these results are doubtful; see the notes after them.", "values": {"host_band_gap_eV": 0.61, "stable_charges": [0, -1], "transition_levels": [{"charges": "0/-1", "above_valence_band_eV": 0.0, "below_conduction_band_eV": 0.61, "kind": "shallow acceptor"}]}, "structure": {"origin_choice": 2, "cell": {"a": 8.255, "b": 11.661, "c": 24.681}, "sites": [["Sc", "16g", 0.125, 0.125, 0.0428], ["Sc", "16g", 0.125, 0.125, 0.3746], ["Te", "16e", 0.378, 0.125, 0.125], ["Te", "32h", 0.1247, 0.3749, 0.5419]], "relaxed_in": "r²SCAN+rVV10", "starting_structure": "a measured one from the Crystallography Open Database"}, "ground_state": {"method": "r²SCAN+rVV10", "program": "our DFT code", "energy_above_hull_meV_per_atom": 0, "magnetic_order": "none"}, "notes_on_the_results": {"notes": ["Charges from +1 to −1 were calculated, in a supercell of 60 atoms whose images lie 11.7 Å apart. There, at one mean-value k-point, away from Γ, VASP relaxed 35 defect structures with PBEsol, and then, with r²SCAN+rVV10, the best at each charge that the defect held. A relaxation stops, often at its first step in the second functional, once it is predicted to gain under 4 meV more in the first or 8 meV in the second, and that gain is counted. One that runs out of steps may have up to 50 meV left. The size correction (after Kumagai and Oba) uses a static permittivity of 22 to 23 by axis, from our DFT code's perturbation theory with r²SCAN. That functional gives this crystal a direct gap of only 0.26 eV, so the permittivity is a rough one, from a coarse k-mesh that avoids the points of high symmetry. Each of two sites of Sc had its own search through the charges. The numbers here are for the site Sc1, on which the defect costs least in r²SCAN+rVV10, to within 0.05 eV, at a charge of −1.", "VASP then relaxed the perfect cell and two of the defect's structures in HSE06, on the same lattice but without dispersion forces. The perfect cell's atoms moved by up to 0.02 Å, which gained 0.02 eV, and the defect's structures were given the same moves beforehand. The valence-band top is the perfect cell's highest level, moved by r²SCAN's step from its k-point to the true top. The gap of 0.61 eV is HSE06's by our DFT code on r²SCAN's structure, plus the 0.01 eV by which relaxing widened it at the cell's k-point. Spin–orbit coupling is left out, and may narrow that gap by up to a few tenths of an eV.", "With r²SCAN+rVV10, VASP also relaxed the states that are stable or nearly so in a larger supercell, of 120 atoms whose images lie 16.0 Å apart, and corrected them likewise. That changed their energies by +0.01 eV at −1. HSE06 wasn't run in that cell, and its energies at those charges are given the same changes.", "As the Fermi level rises through the gap, the defect's charge goes from 0 to −1. (0/−1) is shallow: no deeper state of its hole was found, and a hydrogen-like model with a calculated band mass of 0.28 free-electron masses binds it by under 0.01 eV. No positive state was found to be stable in the gap.", "Counting from the valence-band top, the study from r²SCAN+rVV10's energies, in HSE06's gap of 0.60 eV on r²SCAN's structure, has (0/−1) shallow, under 0.01 eV from the valence-band top by a hydrogen-like model.", "At a charge of −1, it has 4 Te at 2.68 to 2.73 Å, where Sc had 6 Te at 2.90 to 2.94 Å (of which 2 Te are now 3.58 Å away), and lies 0.7 Å off the site.", "In HSE06 some of the charge is in a band at a charge of 0, so that state is left out.", "The defect's own relaxation in HSE06 gained 0.01 eV at −1.", "The levels on the other site are only for information, and are from r²SCAN+rVV10's energies in the first supercell, counted from HSE06's valence-band top. On Sc2 it costs 0.05 eV more in mid-gap, and has (0/−1) shallow, under 0.01 eV from the valence-band top by a hydrogen-like model.", "These further numbers aren't settled. A state at a charge of 0 isn't counted, since some of the charge is in a band. If it is counted, then by HSE06's own states, at 0 and −1, (0/−1) lies 0.19 eV inside the valence band. The energy of so spread a hole depends on the cell. At its one k-point, the perfect crystal's highest filled level lies 0.33 eV below the valence-band top, and the hole gains up to 0.07 eV by exchange with itself.", "Another form of this crystal is 1 meV per atom lower, so this one may be unstable to a distortion that this supercell can't hold.", "The remaining notes are on the crystal's structure and ground state.", "In r²SCAN+rVV10, a gap as narrow as this crystal's is often half the real one, or less."]}, "run_times": {"this_property": ["Our DFT code, r²SCAN single point (20 atoms, 25 k-points): 12 s on 4 vCPUs (AMD EPYC).", "Our DFT code, r²SCAN single point (20 atoms, 96 k-points): 12 s on 16 vCPUs (AMD EPYC).", "Our DFT code, r²SCAN single point with band energies, 2 runs (20 atoms, 48 k-points): 14 s (bands at 18 k-points) and 26 s (bands at 63 k-points) on 16 vCPUs (AMD EPYC).", "Our DFT code, HSE06 single point with band energies, 2 runs (20 atoms, 32 k-points): 2.6 min (bands at 4 k-points) and 3.7 min (bands at 1 k-point) on 32 vCPUs (AMD EPYC).", "Our DFT code, r²SCAN single point with band energies (20 atoms, 32 k-points, bands at 4 k-points): 3 s on one H100 GPU.", "Our DFT code, r²SCAN DFPT permittivity and Born charges with their ground state (20 atoms, 15 k-points): 76 s on one H100 GPU.", "Our DFT code, r²SCAN DFPT Γ-point phonons with their ground state (20 atoms, 15 k-points): 39 min on 16 vCPUs (AMD EPYC).", "pydefect, finite-size charge corrections, 34 runs: 2 to 3 s each on 4 vCPUs (AMD EPYC), summing to 72 s.", "Its runs, timed or not, include those on the perfect crystal, and the semilocal search for the defect's structures."]}}